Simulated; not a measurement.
{"formula": "TmPt2", "space_group": "Fd-3m", "property": "relaxed structure and ground state", "method": {"name": "r²SCAN+D4", "program": "our DFT code", "in_general": "The crystal is relaxed with density functional theory in our DFT code, a plane-wave PAW code, using r²SCAN+D4, with spin. That is r²SCAN, a meta-GGA functional, with the D4 correction for dispersion forces. DFT starts from a learned potential's guess (PET-MAD or PET-OMat) where that lies near the starting structure, and from the starting structure too where the guess goes far. A few collinear magnetic orders are tried wherever a moment survives, and the relaxation keeps the starting symmetry unless such an order lowers it. All this is at 0 K, for perfectly ordered crystals, without zero-point energy, spin–orbit coupling or a Hubbard U. D4 adds an attraction between pairs of atoms, whose strength goes by their elements, their numbers of neighbours and their estimated charges, and a term for triples. For many elements the pairs' strength can change abruptly with the number of neighbours, which put steps of up to 40 meV per atom in the energies of their measured crystals as we scaled the cells. Such steps turned up with Be, Na, Mg, K, Ca, Cr, Mn, Fe, Co, Ni, Rb, Sr, Tc, Ru, Pd, In, Sn, Cs, Ba, Eu, Re, Os, Tl and Pb, though seldom with some of them. Smaller ones, of up to about 7 meV per atom, also turned up with some of the other elements, most often Mo and W.", "caveats": ["Holding 4f in the core leaves false steps in formation energy. Beyond La's own error against measurement, our sesquioxides in plain r²SCAN are bound too weakly by 0.4 eV for each Pr, 0.25 for Nd and 0.1 for Sm, and too strongly by up to 0.1 for Tb to Er and 0.2 for Tm.", "The steps are smaller in alloys. The energy above competing phases mostly cancels these steps. A frozen 4f shell overstates the lanthanides' contraction. In our r²SCAN tests against measured cells, insulators' volumes were typically 2% too large with Pr or Nd and 1 to 2% too small with Dy to Tm, against 0.5% too large with Y, La or Lu.", "Our PAW files hold the 4f electrons of Tm in the core, as those of a trivalent ion, so its 4f moments and levels are left out unless a method treats that shell by name."]}, "notes": ["Tm is calculated as trivalent, with its 4f electrons held in the core, so their moment and levels are left out. Its PAW file is pslibrary's, regenerated by Quantum ESPRESSO 7.5's atomic code with an added f projector that was set by agreement with VASP.", "Holding 4f in the core leaves false steps in formation energy. Beyond La's own error against measurement, our sesquioxides in plain r²SCAN are bound too weakly by 0.4 eV for each Pr, 0.25 for Nd and 0.1 for Sm, and too strongly by up to 0.1 for Tb to Er and 0.2 for Tm. Gd's and Lu's, with 4f in the valence, are 0.15 and 0.2 too weak on that scale. The steps are smaller in alloys. The energy above competing phases mostly cancels these steps. A frozen 4f shell overstates the lanthanides' contraction. In our r²SCAN tests against measured cells, insulators' volumes were typically 2% too large with Pr or Nd and 1 to 2% too small with Dy to Tm, against 0.5% too large with Y, La or Lu."], "structure": {"origin_choice": 2, "cell": {"a": 7.566}, "sites": [["Tm", "8a", 0.125, 0.125, 0.125], ["Pt", "16d", 0.5, 0.5, 0.5]], "relaxed_in": "r²SCAN+D4", "starting_structure": "a measured one from the Crystallography Open Database", "before_relaxation": {"space_group": "Fd-3m", "origin_choice": 2, "cell": {"a": 7.556}, "sites": [["Tm", "8a", 0.125, 0.125, 0.125], ["Pt", "16d", 0.5, 0.5, 0.5]]}}, "values": {"volume_Å3_per_atom": 18.05, "density_g_per_cm3": 17.15, "formation_energy_eV_per_atom": -1.191, "band_gap_eV": 0.0, "magnetic_order_without_4f_moments": "none"}, "measured": ["Measured at an unlisted temperature: a = 7.556 Å (Moriarty et al., Acta Crystallographica 21, 840, 1966; COD 2310232). The relaxed volume is 0.4% larger."], "notes_on_the_results": {"notes": ["Relaxed TmPt₂: space group Fd-3m, 6 atoms in the primitive cell, 18.05 Å³ per atom, 17.15 g/cm³", "Neighbours: Tm has 12 Pt at 3.14 Å and 4 Tm at 3.28 Å. Pt has 6 Pt at 2.67 Å and 6 Tm at 3.14 Å [icosahedron].", "Formation energy: −1.191 eV per atom, from hcp Tm (space group P6_3/mmc, with weak ferromagnetic 5d moments in r²SCAN+D4) and fcc Pt (space group Fm-3m).", "Magnetism: no moments. No lower state came from starting with parallel or opposed spins. Tm's 4f moment is left out, since its 4f electrons are held in the core.", "Band gap (r²SCAN+D4): none, so it is a metal. The density of states at the Fermi level, averaged over about 0.1 eV, is 0.56 per eV per atom."]}, "run_times": {"this_calculation": ["Our DFT code, r²SCAN+D4 single point, 11 runs: from 7 s (6 atoms, 7×7×7 k-mesh, light settings) to 36 s (12 atoms, 256 k-points, spin-polarised, light settings) on 4 vCPUs (Intel Xeon), summing to 2.6 min.", "Our DFT code, r²SCAN+D4 single point (12 atoms, 216 k-points, spin-polarised, light settings): 12 s on 16 vCPUs (Intel Xeon).", "Our DFT code, r²SCAN+D4 relaxation (6 atoms, 7×7×7 k-mesh, 5 steps): 14 s on 4 vCPUs (Intel Xeon).", "Our DFT code, r²SCAN+D4 single point with band energies (6 atoms, 432 k-points, bands at 72 k-points): 21 s on 4 vCPUs (Intel Xeon).", "Together these used 16 vCPU-minutes."]}}